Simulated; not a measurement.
{"formula": "Ni3RhIr2", "space_group": "Fddd", "property": "a calculation that gave no result", "of": {"calculation": "the spins' linear response", "settings": {"transition": "Curie", "functional": "r2SCAN"}}, "method": {"name": "the spins' linear response, for the crystal as relaxed in r²SCAN", "program": "dft"}, "caution": "The crystal's structure or ground state is in some doubt; see the notes after the results.", "structure": {"origin_choice": 2, "cell": {"a": 5.131, "b": 7.477, "c": 15.393}, "sites": [["Ni", "8a", 0.125, 0.125, 0.125], ["Ni", "16g", 0.125, 0.125, 0.4576], ["Rh", "8b", 0.125, 0.125, 0.625], ["Ir", "16g", 0.125, 0.125, 0.2902]], "relaxed_in": "r²SCAN", "starting_structure": "a calculated one from the Alexandria database"}, "ground_state": {"method": "r²SCAN", "program": "dft", "energy_above_hull_meV_per_atom": 11, "magnetic_order": "ferromagnetic", "kind_of_order_is_decided_in_this_method": false}, "notes_on_the_results": {"notes": ["The calculation in r²SCAN gave no ordering temperature. In this calculation the moments die, so there is nothing to couple.", "The remaining notes are on the crystal's structure and ground state.", "The magnetic order is undecided, since the lowest states are too close to rank with confidence. DFT often gives a metal weak moments that the real one lacks, so this one's may not be real."]}, "run_times": {"this_calculation": ["r²SCAN single point (12 atoms, 96 k-points, spin-polarised, light settings): 25 s on 4 vCPUs (Intel Xeon)."]}}